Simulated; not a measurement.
{"formula": "C9H7Mo2N7O6", "space_group": "P-1", "property": "orbital make-up of the electronic states", "method": {"name": "r²SCAN+rVV10, with Löwdin's projections of the states", "program": "our DFT code", "known_error": "In our tests on 61 crystals, our DFT code and VASP agreed within 0.05 eV on a centre and 1 point on a share nine times in ten, but another choice of orbitals often changes a share by 10 to 60% of itself, and typically moves a centre by 0.1 eV, or by 0.3 for an early metal's d and 0.7 for a metal's p."}, "notes": ["Our DFT code projects the states on free atoms' orbitals, made orthogonal by Löwdin's method, and our own script averages over energy, so counts and shares are approximate.", "A shell's centre is the mean energy of the middle 80% of its filled states, over all its element's atoms, and its marks are the means around their 10% and 90% points. Its count includes its share of the bonds, so a formally empty shell has one too.", "Energies are from the valence-band top, and states are counted down to −12 eV. A shell may have gaps between its marks, so its centre is a mean and needn't be a level. Weight in a distant band can pull a mark far out, and the centre too.", "The shares of the highest filled and the lowest empty state are means over any states that are degenerate with them. Those within 0.3 eV can differ, since a flatter band nearby can outweigh that state.", "The rest of the states lies in shells that aren't named, such as most elements' outer s, or in no orbital, as between the atoms. Most metals' empty p shells aren't projected on, so their neighbours' counts and shares take in part of that weight.", "The remaining notes are on the crystal's structure and ground state.", "The gap in r²SCAN+rVV10 is typically 20 to 30% too narrow, by our tests."], "caution": "Some of these results are doubtful; see the notes after them.", "values": {"filled_shells": {"Mo 4d": {"electrons_per_atom": 3.4, "centre_eV": -4.78, "lower_mark_eV": -6.4, "upper_mark_eV": -3.3}, "C 2p": {"electrons_per_atom": 2.7, "centre_eV": -4.93, "lower_mark_eV": -9.9, "upper_mark_eV": -0.9}, "O 2p": {"electrons_per_atom": 4.7, "centre_eV": -3.23, "lower_mark_eV": -5.8, "upper_mark_eV": -1.6}, "N 2p": {"electrons_per_atom": 3.2, "centre_eV": -4.71, "lower_mark_eV": -10.3, "upper_mark_eV": -1.4}, "H 1s": {"electrons_per_atom": 0.6, "centre_eV": -6.48, "lower_mark_eV": -10.3, "upper_mark_eV": -3.3}}, "shares_within_0.3_eV_of_the_valence_band_top_percent": {"C 2p": 68, "N 2p": 31, "O 2p": 1, "the rest": 1}, "shares_within_0.3_eV_of_the_conduction_band_bottom_percent": {"Mo 4d": 62, "O 2p": 29, "C 2p": 1, "N 2p": 1, "the rest": 6}, "shares_of_the_highest_filled_state_percent": {"C 2p": 71, "N 2p": 28, "the rest": 1}, "shares_of_the_lowest_empty_state_percent": {"Mo 4d": 62, "O 2p": 29, "C 2p": 3, "N 2p": 1, "the rest": 5}}, "structure": {"cell": {"a": 7.145, "b": 7.221, "c": 13.326, "alpha": 87.33, "beta": 80.65, "gamma": 87.33}, "sites": [["Mo", "2i", 0.1836, 0.1204, 0.4323], ["Mo", "2i", 0.2036, 0.6178, 0.462], ["C", "2i", 0.0335, 0.3173, 0.746], ["C", "2i", 0.1669, 0.265, 0.9502], ["C", "2i", 0.2551, 0.281, 0.0346], ["C", "2i", 0.2658, 0.1348, 0.6804], ["C", "2i", 0.2768, 0.2245, 0.8571], ["C", "2i", 0.4418, 0.7937, 0.0667], ["C", "2i", 0.4523, 0.257, 0.0262], ["C", "2i", 0.449, 0.7141, 0.889], ["C", "2i", 0.4719, 0.1899, 0.8489], ["O", "2i", 0.0976, 0.381, 0.4427], ["O", "2i", 0.1295, 0.8732, 0.495], ["O", "2i", 0.1508, 0.0789, 0.3124], ["O", "2i", 0.3119, 0.557, 0.5642], ["O", "2i", 0.3813, 0.6423, 0.3624], ["O", "2i", 0.4222, 0.1304, 0.4254], ["N", "2i", 0.0133, 0.2901, 0.6521], ["N", "2i", 0.16, 0.1761, 0.6109], ["N", "2i", 0.192, 0.2212, 0.7675], ["N", "2i", 0.2195, 0.6934, 0.8061], ["N", "2i", 0.2579, 0.7375, 0.8946], ["N", "2i", 0.3838, 0.6458, 0.7512], ["N", "2i", 0.4688, 0.3444, 0.2017], ["H", "2i", 0.0137, 0.2823, 0.9591], ["H", "2i", 0.0571, 0.5935, 0.2026], ["H", "2i", 0.1697, 0.3091, 0.1077], ["H", "2i", 0.2901, 0.8199, 0.0723], ["H", "2i", 0.391, 0.0441, 0.67], ["H", "2i", 0.3916, 0.6047, 0.6775], ["H", "2i", 0.4423, 0.843, 0.2231]], "relaxed_in": "r²SCAN+rVV10", "starting_structure": "a measured one from the Crystallography Open Database"}, "ground_state": {"method": "r²SCAN+rVV10", "program": "our DFT code", "energy_above_hull_meV_per_atom": 240, "magnetic_order": "none"}, "notes_on_the_results": {"notes": ["What a shell has below the lowest energy that is counted, as in the 2s bands of N, O and F, is left out, so its count can be short. That limit may run through a band here, so the marks and centres of N 2p and H 1s may depend on it."]}, "run_times": {"this_property": ["Our DFT code, r²SCAN+rVV10 single point with density of states (62 atoms, 48 k-points, 320-point k-mesh for the density of states): 4.0 min on 16 vCPUs (AMD EPYC)."]}}